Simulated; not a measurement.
{"formula": "Zr2Pd9Sb", "space_group": "P4/mmm", "property": "orbital make-up of the electronic states", "method": {"name": "r²SCAN, with Löwdin's projections of the states", "program": "our DFT code", "known_error": "In our tests on 61 crystals, our DFT code and VASP agreed within 0.05 eV on a centre and 1 point on a share nine times in ten, but another choice of orbitals often changes a share by 10 to 60% of itself, and typically moves a centre by 0.1 eV, or by 0.3 for an early metal's d and 0.7 for a metal's p."}, "notes": ["Our DFT code projects the states on free atoms' orbitals, made orthogonal by Löwdin's method, and our own script averages over energy, so counts and shares are approximate.", "A shell's centre is the mean energy of the middle 80% of its filled states, over all its element's atoms, and its marks are the means around their 10% and 90% points. Its count includes its share of the bonds, so a formally empty shell has one too.", "Energies are from the Fermi level, and states are counted down to −12 eV, or −17 for Zr 4d, Sb 5s and Sb 5p. A shell may have gaps between its marks, so its centre is a mean and needn't be a level. Weight in a distant band can pull a mark far out, and the centre too.", "Densities of states are of both spins, and are converged to about 5%, except beside narrow peaks and in dips. Those at the Fermi level are averaged over about 0.1 eV, so beside a steep edge they take in its tail.", "The rest of the states lies in shells that aren't named, such as most elements' outer s, or in no orbital, as between the atoms. Most metals' empty p shells aren't projected on, so their neighbours' counts and shares take in part of that weight.", "These states are calculated without spin–orbit coupling, which would split Sb 5p."], "structure": {"cell": {"a": 4.003, "c": 12.046}, "sites": [["Zr", "2g", 0, 0, 0.3338], ["Pd", "1c", 0.5, 0.5, 0], ["Pd", "2e", 0, 0.5, 0.5], ["Pd", "2h", 0.5, 0.5, 0.3352], ["Pd", "4i", 0, 0.5, 0.1715], ["Sb", "1a", 0, 0, 0]], "relaxed_in": "r²SCAN", "starting_structure": "a calculated one from the Alexandria database"}, "values": {"filled_shells": {"Zr 4d": {"electrons_per_atom": 2.8, "centre_eV": -3.5, "lower_mark_eV": -5.5, "upper_mark_eV": -1.0}, "Pd 4d": {"electrons_per_atom": 9.3, "centre_eV": -3.41, "lower_mark_eV": -5.2, "upper_mark_eV": -1.6}, "Sb 5s": {"electrons_per_atom": 1.6, "centre_eV": -10.03, "lower_mark_eV": -11.6, "upper_mark_eV": -2.3}, "Sb 5p": {"electrons_per_atom": 3.2, "centre_eV": -4.6, "lower_mark_eV": -6.6, "upper_mark_eV": -0.6}}, "states_at_the_fermi_level_per_eV_per_atom": 0.3, "mean_states_per_eV_per_atom_in_ranges_from_the_fermi_level": {"−1.5 to 0 eV": 0.57, "−0.3 to 0 eV": 0.21, "0 to 0.3 eV": 0.47, "0 to 1.5 eV": 0.65}, "shares_at_the_fermi_level_percent": {"Pd 4d": 42, "Sb 5p": 29, "Zr 4d": 15, "Sb 5s": 1, "the rest": 13}, "states_at_the_fermi_level_per_eV_per_atom_of_its_element": {"Zr 4d": 0.27, "Pd 4d": 0.17, "Sb 5s": 0.024, "Sb 5p": 1.05}}, "ground_state": {"method": "r²SCAN", "program": "our DFT code", "energy_above_hull_meV_per_atom": 22, "magnetic_order": "none"}, "notes_on_the_results": {"notes": ["Within 1.5 eV of the Fermi level the density of states, per eV and atom and averaged over about 0.1 eV, is highest (1.50) at +1.15 eV. Within 1.5 eV of the Fermi level it is lowest (0.19) at −0.60 eV."]}, "run_times": {"this_property": ["Our DFT code, r²SCAN single point with density of states (12 atoms, 243 k-points, 1,536-point k-mesh for the density of states): 22 s on 16 vCPUs (AMD EPYC)."]}}